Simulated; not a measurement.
{"formula": "VRu2Ir", "space_group": "Amm2", "property": "Mössbauer parameters", "of": {"nucleus": "193Ir"}, "method": {"name": "r²SCAN", "program": "dft", "known_error": "These runs use the DFT code's usual PAW data, as the ground state did."}, "notes": ["The hyperfine field rests on the calculated magnetic order, leaves out its orbital and dipolar parts, which can be as large, and isn't given as a value. It has hardly been tested at this nucleus, and may be several times off.", "Spin–orbit coupling is left out, which can move the gradients at and beside Ir. In our tests it moved some heavy elements' by next to nothing, and Bi's in Bi₂Se₃ by over half.", "The gradients are those of the magnetic state, whose order, uneven filling of the orbitals or slight distortion can give a site a gradient or an asymmetry that the structure's symmetry forbids.", "The remaining notes are on the crystal's structure and ground state.", "r²SCAN can give a metal moments that are too large, or that the real one lacks, and can choose the wrong order."], "values": {"sites": {"Ir": {"isomer_shift_mm_per_s": 1.24, "quadrupole_splitting_mm_per_s": -0.17, "Vzz_1e21_V_per_m2": -0.99, "asymmetry": 0.8, "Vzz_axis": "towards a neighbouring Ir", "contact_hyperfine_field_T": null}}}, "structure": {"cell": {"a": 4.266, "b": 5.415, "c": 9.396}, "sites": [["V", "2a", 0, 0, 0], ["V", "2b", 0.5, 0, 0.3349], ["Ru", "2a", 0, 0, 0.498], ["Ru", "2b", 0.5, 0, 0.8365], ["Ru", "4d", 0, 0.2474, 0.2538], ["Ir", "4e", 0.5, 0.2483, 0.0826]], "relaxed_in": "r²SCAN", "starting_structure": "a calculated one from the Open Quantum Materials Database"}, "ground_state": {"method": "r²SCAN", "program": "dft", "energy_above_hull_meV_per_atom": 28, "magnetic_order": "ferromagnetic"}, "notes_on_the_results": {"notes": ["The parameters are for atoms at rest. Velocities are for the γ ray of 73 keV. The splitting has the sign of eQVzz, for the ground level's tabulated quadrupole moment Q of +751 mb (Stone, IAEA, INDC(NDS)-0833, 2021).", "At Ir, a coarser mesh of k-points changes the quadrupole splitting by 0.02 mm/s.", "At Ir the calculation gives a contact hyperfine field of −3.6 T, counted as positive along the crystal's net spin moment.", "By Löwdin's projections in the DFT code, Ir's d orbitals hold 7.87 electrons, and dxy + dx²−y² − (dxz + dyz)/2 − dz² is +0.03, with z along the axis of Vzz. These counts move charge from anions to cations, so they compare only between sites with like neighbours, and to about 0.03 electron. A positive imbalance makes Vzz more positive, but uneven p orbitals, which aren't counted, often outweigh it.", "The isomer shift is against Ir metal, from the density at the nucleus by a straight line that is fitted to the measured shifts of 7 sites. So few sites make the known error itself unsure, and five of them are complex ions, which we calculated in salts of our own choice.", "The remaining notes are on the crystal's structure and ground state.", "Another structure of this formula, one from OQMD in space group P1, lies 21 meV per atom below the crystal."]}, "run_times": {"this_property": ["r²SCAN single point with electric field gradients (8 atoms, 3,510 k-points, spin-polarised): 2.1 min on 16 vCPUs (Intel Xeon).", "r²SCAN single point with electric field gradients on a coarser k-mesh as a check (8 atoms, 1,728 k-points, spin-polarised): 1.9 min on 16 vCPUs (Intel Xeon).", "r²SCAN single point (8 atoms, 864 k-points, spin-polarised): 95 s on 16 vCPUs (Intel Xeon).", "Together these used 90 vCPU-minutes."]}}